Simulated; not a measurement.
{"formula": "La8FeSn2", "space_group": "C2/m", "property": "electric field gradients and quadrupole couplings", "method": {"name": "r²SCAN", "program": "dft", "known_error": "In our tests on 74 crystals, none a known magnet or with a U, 83 quadrupole couplings lay typically 10% from the measured ones, but small ones can be far off, and in four salts with nearly degenerate d orbitals Fe's Mössbauer splittings were mostly 1.6 to 3 times too large."}, "notes": ["The gradients are for atoms at rest. Vzz is the tensor's principal value of largest size. A coupling is the size of eQVzz/h, for the isotope's tabulated quadrupole moment Q (Stone, IAEA, INDC(NDS)-0833, 2021). A site's number counts its element's sites in the structure's order.", "Spin–orbit coupling is left out, which can move the gradients at and beside Sn. In our tests it moved some heavy elements' by next to nothing, and Bi's in Bi₂Se₃ by over half.", "The gradients are those of the magnetic state, whose order, uneven filling of the orbitals or slight distortion can give a site a gradient or an asymmetry that the structure's symmetry forbids. Where it makes a site's atoms differ, the largest is given. An NQR line leaves out the hyperfine field of that order, which would split it.", "The remaining notes are on the crystal's structure and ground state.", "r²SCAN puts the magnetic metals Cr, Fe and Co too low in energy beside many of their compounds, so one that has been made can seem unstable, most of all where that element is among its competing phases.", "r²SCAN can give a metal moments that are too large, or that the real one lacks, and can choose the wrong order."], "caution": "Some of these results are doubtful; see the notes after them.", "values": {"sites": {"La1": {"Vzz_1e21_V_per_m2": 9.94, "asymmetry": 0.49, "Vzz_axis": "towards a neighbouring Fe", "isotope": "139La", "quadrupole_coupling_size_MHz": 49.5, "highest_NQR_line_MHz": 10.3}, "La2": {"Vzz_1e21_V_per_m2": 9.36, "asymmetry": 0.67, "Vzz_axis": "along c", "isotope": "139La", "quadrupole_coupling_size_MHz": 46.6, "highest_NQR_line_MHz": 9.51}, "La3": {"Vzz_1e21_V_per_m2": -4.98, "asymmetry": 0.21, "Vzz_axis": "along c", "isotope": "139La", "quadrupole_coupling_size_MHz": 24.8, "highest_NQR_line_MHz": 5.29}, "La4": {"Vzz_1e21_V_per_m2": -12.2, "asymmetry": 0.09, "Vzz_axis": "at 76° to its shortest bond (to La)", "isotope": "139La", "quadrupole_coupling_size_MHz": 61.0, "highest_NQR_line_MHz": 13.1}, "Fe": {"Vzz_1e21_V_per_m2": 8.17, "asymmetry": 0.24}, "Sn": {"Vzz_1e21_V_per_m2": -4.23, "asymmetry": 0.85}}}, "structure": {"cell": {"a": 18.837, "b": 5.654, "c": 6.846, "beta": 109.4}, "sites": [["La", "4i", 0.0843, 0, 0.7825], ["La", "4i", 0.1458, 0, 0.3584], ["La", "4i", 0.2812, 0, 0.8238], ["La", "4i", 0.4986, 0, 0.7811], ["Fe", "2a", 0, 0, 0], ["Sn", "4i", 0.3311, 0, 0.351]], "relaxed_in": "r²SCAN", "starting_structure": "a calculated one from the Alexandria database"}, "ground_state": {"method": "r²SCAN", "program": "dft", "energy_above_hull_meV_per_atom": 74, "magnetic_order": "ferromagnetic", "kind_of_order_is_decided_in_this_method": false}, "notes_on_the_results": {"notes": ["At Fe and Sn, a coarser mesh of k-points may change the gradient by up to a quarter, or by 0.04 × 10²¹ V/m² where it is small.", "Where the asymmetry is near 1, Vzz's sign and axis say little.", "The remaining notes are on the crystal's structure and ground state.", "The magnetic order is undecided, since the lowest states are too close to rank with confidence."]}, "run_times": {"this_property": ["r²SCAN single point with electric field gradients, 2 runs (11 atoms, spin-polarised): 71 s (240 k-points) and 2.4 min (576 k-points) on 16 vCPUs (AMD EPYC)."]}}